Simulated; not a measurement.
{"formula": "SrCu2P2", "space_group": "P4/nmm", "property": "Bader charges", "method": {"name": "r²SCAN, with Bader's analysis of the density", "program": "our DFT code", "known_error": "In our tests on over 100 crystals, our DFT code's and VASP's mean charges of an element differed by 0.01 e in the median, and by about 0.3 e at most, in perchlorates, where our DFT code's match a calculation with all the electrons."}, "notes": ["Sites are numbered by element in the order of the structure's list, and are given only where an element's atoms differ by 0.05 e or more.", "A Bader charge is not an oxidation state: in a salt it's usually smaller, and in an alloy it also counts how the atoms share the space.", "Our own script averages the atoms' charges, and gives any maximum of the density on a bond between two like atoms of a non-metal or metalloid to those atoms.", "Electrons between the atoms, as in an electride, count as an atom's unless the density has a maximum there."], "caution": "The crystal's structure or ground state is in some doubt; see the notes after the results.", "structure": {"origin_choice": 2, "cell": {"a": 4.167, "c": 9.672}, "sites": [["Sr", "2c", 0.25, 0.25, 0.2492], ["Cu", "2a", 0.75, 0.25, 0], ["Cu", "2c", 0.25, 0.25, 0.6202], ["P", "2b", 0.75, 0.25, 0.5], ["P", "2c", 0.25, 0.25, 0.8686]], "relaxed_in": "r²SCAN", "starting_structure": "a calculated one from the Alexandria database"}, "values": {"mean_charges_e": {"Sr": 1.41, "Cu": 0.16, "P": -0.86}, "charges_of_unlike_sites_e": {"Cu1": 0.19, "Cu2": 0.13, "P1": -0.64, "P2": -1.09}, "mean_basin_volumes_Å3": {"Sr": 16.8, "Cu": 13.1, "P": 20.4}}, "ground_state": {"method": "r²SCAN", "program": "our DFT code", "energy_above_hull_meV_per_atom": 36, "magnetic_order": "none"}, "notes_on_the_results": {"notes": ["The remaining notes are on the crystal's structure and ground state.", "Another structure of this formula, one built by analogy with a form of SrCu₂As₂, in space group I4/mmm, lies 13 meV per atom below the crystal."]}, "run_times": {"this_property": ["Our DFT code, r²SCAN single point with Bader charges (10 atoms, 576 k-points): 26 s on 4 vCPUs (Intel Xeon)."]}}